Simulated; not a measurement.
{"formula": "LaTiTaIr2", "space_group": "I-4m2", "property": "Mössbauer parameters", "of": {"nucleus": "193Ir"}, "method": {"name": "r²SCAN", "program": "dft", "known_error": "These runs use's own PAW data, which differ from the ground state's."}, "notes": ["Spin–orbit coupling is left out, which can move the gradients at and beside Ta and Ir. In our tests it moved some heavy elements' by next to nothing, and Bi's in Bi₂Se₃ by over half."], "structure": {"cell": {"a": 4.399, "c": 10.656}, "sites": [["La", "2a", 0, 0, 0], ["Ti", "2c", 0, 0.5, 0.25], ["Ta", "2d", 0, 0.5, 0.75], ["Ir", "4e", 0, 0, 0.3742]], "relaxed_in": "r²SCAN", "starting_structure": "a calculated one from the Alexandria database"}, "values": {"sites": {"Ir": {"isomer_shift_mm_per_s": 2.76, "quadrupole_splitting_mm_per_s": -3.71, "Vzz_1e21_V_per_m2": -23.8, "asymmetry": 0.27, "Vzz_axis": "along c (towards a neighbouring Ir)"}}}, "ground_state": {"method": "r²SCAN", "program": "dft", "energy_above_hull_meV_per_atom": 0, "magnetic_order": "none"}, "notes_on_the_results": {"notes": ["The parameters are for atoms at rest. Velocities are for the γ ray of 73 keV. The splitting has the sign of eQVzz, for the ground level's tabulated quadrupole moment Q of +751 mb (Stone, IAEA, INDC(NDS)-0833, 2021).", "By Löwdin's projections in the DFT code, Ir's d orbitals hold 7.94 electrons, and dxy + dx²−y² − (dxz + dyz)/2 − dz² is −0.01, with z along the axis of Vzz. These counts move charge from anions to cations, so they compare only between sites with like neighbours, and to about 0.03 electron. A positive imbalance makes Vzz more positive, but uneven p orbitals, which aren't counted, often outweigh it.", "The isomer shift is against Ir metal, from the density at the nucleus by a straight line that is fitted to the measured shifts of 7 sites. So few sites make the known error itself unsure, and five of them are complex ions, which we calculated in salts of our own choice."]}, "run_times": {"this_property": ["r²SCAN single point with electric field gradients (5 atoms, 4,000 k-points): 2.0 min on 4 vCPUs (Intel Xeon).", "r²SCAN single point with electric field gradients on a coarser k-mesh as a check (5 atoms, 1,944 k-points): 45 s on 4 vCPUs (Intel Xeon).", "r²SCAN single point (5 atoms, 864 k-points): 25 s on 4 vCPUs (AMD EPYC).", "Together these used 13 vCPU-minutes."]}}